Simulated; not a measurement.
{"formula": "Gd2Si2O7", "space_group": "P2_1/c", "property": "band gap and magnetic moments under pressure", "method": {"name": "r²SCAN, from cells of slightly less and more volume with the shape and atoms relaxed, at 0 K", "program": "dft", "known_error": "In our tests of r²SCAN on nine mostly stiff crystals without moments, the gap's dE/d ln V was on average 1.0 eV from the measured one and its dE/dP 7 meV per GPa, though a soft crystal's error per GPa can be many times that, and those tests say nothing of a magnet's slopes."}, "notes": ["The remaining notes are on the crystal's structure and ground state.", "A crystal with this formula and space group has been made, but this one began from another, predicted structure, and needn't have the same arrangement of atoms.", "The gap in r²SCAN is typically 20 to 30% too narrow, by our tests.", "r²SCAN can choose the wrong magnetic order, or give one to a crystal that really has none."], "caution": "The crystal's structure or ground state is in some doubt; see the notes after the results.", "structure": {"cell": {"a": 4.71, "b": 11.03, "c": 5.668, "beta": 95.92}, "sites": [["Gd", "4e", 0.3861, 0.1499, 0.5933], ["Si", "4e", 0.1397, 0.6111, 0.3587], ["O", "2a", 0, 0, 0], ["O", "4e", 0.1177, 0.1999, 0.2468], ["O", "4e", 0.2922, 0.5526, 0.1379], ["O", "4e", 0.3741, 0.6815, 0.5389]], "relaxed_in": "r²SCAN", "starting_structure": "a calculated one from the Open Quantum Materials Database"}, "values": {"gap_slope_with_pressure_meV_per_GPa": 45.4, "gap_slope_with_log_volume_eV": -6.15, "least_direct_gap_slope_with_log_volume_eV": -6.25, "log_moment_slope_with_log_volume": 0.01, "hydrostatic_bulk_modulus_GPa": 136}, "ground_state": {"method": "r²SCAN", "program": "dft", "energy_above_hull_meV_per_atom": 9, "band_gap_eV": 5.03, "magnetic_order": "antiferromagnetic"}, "notes_on_the_results": {"notes": ["With 2% less and more volume (steps of 0.02 in ln V), and the shape and atoms relaxed, in the same magnetic order, the pressure changes by +2.80 and −2.62 GPa, which is a bulk modulus of 136 GPa. Each 1% of volume changes a by 0.44%, b by 0.19% and c by 0.38%, and the angles too.", "The r²SCAN gap changes by +118 meV when squeezed and by −128 meV when stretched, so dE/d ln V is −6.15 eV and dE/dP is 45.4 meV per GPa.", "The least direct gap changes by +122 meV when squeezed and by −128 meV when stretched, so its dE/d ln V is −6.25 eV and its dE/dP is 46.1 meV per GPa.", "The integral of the spin density's size, which is 1.28 μB per atom, changes by −0.03% when squeezed and by +0.03% when stretched, so d ln m/d ln V is 0.01.", "The remaining notes are on the crystal's structure and ground state.", "The crystal lies 9 meV per atom above another structure of this formula, a measured one (COD 8103805) in space group P-1."]}, "run_times": {"this_property": ["r²SCAN relaxation in a fixed cell, 7 runs (22 atoms, 144 k-points, spin-polarised): from 73 s (3 steps) to 1.9 min (5 steps) on 16 vCPUs, summing to 11 min.", "r²SCAN single point with band energies, 3 runs (22 atoms, 144 k-points, spin-polarised): from 44 s to 51 s (both of those: bands at 49 k-points) on 16 vCPUs (AMD EPYC), summing to 2.3 min.", "Together these used 3.6 vCPU-hours."]}}